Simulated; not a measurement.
{"film": "Ti5Si3", "face": "Ti₅Si₃(0001)", "precursor": "Ti(C6H6)2", "co_reactants": ["SiH4", "H2"], "abbreviations": {"C6H6": "benzene, C6H6"}, "about": "A calculated cycle of thermal atomic layer deposition (ALD), in growth on one face of the film itself, so it says nothing of nucleation on another material. Its values are calculated, and use a measurement only where they say so. The precursor and the process may never have been tried, and volatility wasn't calculated. * marks an adsorbed species, (g) a gas and (s) a solid. Formulas show which atoms are joined, and no multiple bonds.", "caveat": "In rev-vdW-DF2's tests of this slab with Cl, CO and an adatom, a finer k-mesh than the energies' moved an energy of adsorption by up to 0.005 eV (0.2%), and more held layers by 0.08 eV (3.8%), where the percentages are of those energies' mean size. The moments lie in the slab's held underside, and the calculated crystal has none. They vary by a few μB a cell with the method and the k-mesh, at little cost in energy. r²SCAN+rVV10 would make the clean slab a stronger magnet, and 10 meV an atom lower than without spin, but that state isn't used.", "series": ["Thermal ALD on Ti₅Si₃(0001) with SiH4 and then H2, in which the metal's precursor changes", "Thermal ALD on Ti₅Si₃(0001) from Ti(C6H6)2, in which the co-reactant changes", "Thermal ALD from Ti(C6H6)2 and SiH4 and then H2, in which the film or its face changes"], "conditions": "Ti(C6H6)2 at 10 Pa for 2 s, then SiH4 at 100 Pa for 10 s, then H2 at 100 Pa for 10 s, each followed by 5 s in vacuum.", "method": {"slab": "The slab was cut from the crystal at rev-vdW-DF2's lattice (a = 7.444, c = 5.105 Å), and is 7.7 Å thick, with its lowest 53% of atoms held and Si and Ti outermost. In rev-vdW-DF2 it had the lowest surface energy of 13 endings of 3 low-index faces that aren't polar, each in its smallest cell, at chemical potentials midway between those of the film's equilibria with its two neighbouring solids. It's a magnet in rev-vdW-DF2, with up to 0.3 μB on an atom, and the learned potentials that proposed its structures take no spin.", "dft": "Plane-wave PAW DFT in our DFT code. Each adsorbed fragment and each step was calculated alone on a slab about 11 to 14 Å wide. Learned potentials proposed poses and paths, and rev-vdW-DF2 gave the structures and the adsorbates' harmonic vibrations. r²SCAN+rVV10, optB88-vdW and RPBE are single points on those. optB88-vdW is close kin to rev-vdW-DF2, so their agreement shows little. RPBE has no dispersion, and can leave a molecule unbound on those structures, which acts as a false barrier to its landing, so its kinetics means little for bulky precursors. r²SCAN+rVV10 would make this slab a magnet, so for states with a moment it ran without spin, and rev-vdW-DF2's change with spin was added. ", "network": "The steps were listed by rule: the loss of each ligand, the scissions of small fragments, chosen transfers of H and of ligands, and the ways to volatile products. A step outside that list may be faster. A metal complex or silane that any of our cycles doses is taken only in the pose in which it lands, even where a step makes it on the face. Some have a form that is lower by 0.2 to about 2 eV, so such a step can be far too slow. A larger ligand breaks down only by the one or two routes that a rough search with the learned potential PET-MAD found easiest, and takes H in one order. That choice matters: for one Ru precursor, adding other cycles' carbon fragments cut the growth 7 to 600 times, and the precursor's own deposition thousands of times.", "rates": "Harmonic transition-state theory, on the adsorbates' own modes less a saddle's lowest, with those under 50 cm⁻¹ raised to that, and ideal gases with their full entropy. There's no tunnelling, and equivalent paths count once. Diffusion and a molecule's landing in its adsorbed state are assumed to have no barrier. An atom joins or leaves a solid, with no barrier, as a bare adatom. On a flat face a lone one usually lies well above the solid, so the last ligand may leave more easily at a real step or island. A metal atom can also do so with one of the face's O, as at a kink, and in a further run with one halogen. Either can give etching, which may or may not be real. Where DFT's layers of a compound film's own elements, or of Al or Zn, gather into islands, atoms also pass straight between those and the solids, which can speed etching as well as growth, though a step's values are a lone adatom's. Other atoms first have to leave theirs.", "simulation": "Our own mean-field rate equations, with 15 sites a nm² and nothing fitted to measurements, ran from the clean face for up to 100 cycles. Residues can go on building up for thousands, so even a growth that isn't marked as still changing may later fall, or stop. By-products never return, one with a metal, Si or B but no C or H leaves no faster than its vapour pressure in that functional allows (where it isn't also a reactant, and the calculated solids and 100 Pa of O2 can make it up; RPBE's is often many powers of ten above the others', and can give false etching), and the face keeps its structure. In a cycle, residues stay on top and block the face, and a solid that their chemical potentials favour is only noted. The precursor was also run by itself, on the steps that all its cycles on this face share, and once more with its metal's carbides, nitrides, oxides and phosphides free to grow and one atomic layer of the film within reach. Any carbon of its own can also become graphite, with no barrier, in a third such run, and in no other. In those three its own O, and its N except on a nitride, are crowded as its other fragments are. No other solid has a surface of its own, so the model can miss the growth of an oxide that ends a real window. The cycles ended sooner only where they repeated exactly, or were very slow to integrate. Any others are marked as still changing if their deposit varied by over 5% plus 0.005 atoms a nm² in the last 30, unless they swing. A swing's mean can depend on the time steps. The metal and each calculated compound of the film's two elements can grow, with no barrier to nucleation or to mixing, though a bare metal atom reaches a compound only through its pure solid, and one atomic layer of the earlier film can react in each cycle, or in the whole of a reactant's run by itself. Many windows rest on that depth. Si or B that nothing takes up stays adsorbed, so its dose limits itself by assumption. Bare foreign adatoms that are under 1e-20 a site name no solid, unless the face also holds islands of them, or bare carbon chains.", "crowding": "A fragment's binding weakens as in DFT's layers of it, or of one with the same two or more atoms other than H, and steeply beyond the densest, which a small cell can make too sharp for a large ligand. Any other, and NH3, is raised by the layer's spreading pressure times its van der Waals footprint, and if it's volatile by at most its binding. Any attraction in DFT's layers is left out, unless single atoms gather into islands. A gas with a calculated vapour pressure counts as volatile above 1e-4 Pa, a sharp switch that can itself start or stop the growth. Only this cycle's own layers lend their curves, so another cycle on this face may crowd the same fragment differently. A molecule that may lie on top of the layer takes almost no room, so one that evaporates slowly can pile up past a layer. A metal complex's saddle is raised as its reactants are, and any other by the mean of its two sides. There are no hydrogen bonds between unlike species, so NH3 and H2O are hindered too much. In 5678 of our rev-vdW-DF2 calculations of a fragment or a saddle in a layer of another, made after this rule was chosen, the mean rise was 0.52 eV, and 0.80 eV by this rule, whose mean error was 0.50 eV (77% of the rises' mean size). 40% of those layers were of O, CO, Cl or F, and 75% on pure metals. A full layer can jam, since a step's products need their whole size in it, which can give a false lack of growth. Growth can be very sensitive to those sizes: making one residue 7% smaller cut one cycle's a hundredfold, and giving fragments that differ only in H their own sizes, in place of one, moved some onsets by over 200 K, in several functionals alike. The model also assumes that H crowds only H, that bare metal atoms crowd only each other, that a co-reactant's own O, N, halogen, Si, B, Al or Zn species crowd only each other (but for O beside a halide or oxide precursor), and that all the rest crowd each other. In DFT's layers those groups do crowd each other. The assumption stands in for a real layer's defects and for reactions on top of it, so the groups' amounts can add up to more than a real face holds. One further run has a single group. Where a layer was calculated in two cells, and its lone fragment binds more strongly in the wider one than in the narrower, that gain is left out, as is any smaller repulsion."}, "checks_against_measurements": ["This model missed our pass mark against published processes (70% of each outcome right, and temperatures within 50 K, better than guessing their median and 75% in order). So did an earlier version, whose cases guided its changes. It ran at its own doses, on flat faces, and is fitted to no case, but wasn't built blind to any. Growth counted, self-limited or not, at any temperature that the paper tried, unless one foreign solid stayed favoured. The figures are rev-vdW-DF2's. Its new cases are too few for a pass. Of 6 processes that grew the metal, it grew it in 3, but all of those are just old cases with one more dose. In 6 that grew an oxide or a nitride, it grew no metal, but nothing else either. For 7 precursors, its temperatures of decomposition were a mean 219 K from the published ones (42% of the absolute temperature; +162 K with its sign), or 120 K (23%; +40 K) if their carbon can become graphite, against 85 K for guessing their median. Many of the published ones are only upper bounds, and one is disputed. On the old cases, which are no test of the changes, it grew the metal in 19 of the 24 that did (RPBE in 4, and rev-vdW-DF2 in 2 if every adsorbate crowds every other), and wrongly in 3 of the 11 that didn't. It was off by 78 K (16%; +58 K) in 18 lowest reported temperatures of growth, against 47 K for guessing, and by 267 K (50%; +255 K) in 8 of decomposition, or 126 K (24%; +37 K) with graphite, against 86 K. Temperatures outside 50 to 650 °C count as those ends, and without graphite 9 of the 15 precursors didn't decompose below 650 °C. Most of the processes that grew the metal burn the ligands of Ru, Rh or Ir, and none confirms the model's growth from a chloride, or of a silicide or an aluminide.", "The model also missed our pass mark on published processes for Co, Cu, Ni, Pt, W and four nitrides, with no silicide or aluminide among them. They were listed beforehand, but the model was then changed after runs on closely related cycles, and a few weren't calculated. In rev-vdW-DF2 it grew the metal in 13 of 15 that did (7 if every adsorbate crowds every other, and 4 in RPBE), though two of those were only a Cu precursor's own decomposition. The count stayed at 13 until more of nitrogen's steps were added, which made it 14, but that came after these results had been seen, so the gain is no test. It grew the metal in just 2 of 12 more that had been set aside as poorer tests. It grew a conducting nitride in 2 of 10 that did, and only from 450 °C. Of 28 that gave an oxide, another nitride or nothing, it wrongly grew the conductor in 11 (4 with that crowding), and nothing in 14. With O₂ or O₃ as the only co-reactant, all 12 processes of Co, Cu, Ni and W really gave oxides, but it gave the metal in 7. It was off by a mean 122 K (23% of the absolute temperature; +89 K with its sign) in 11 lowest reported temperatures of growth, most of all on the nitrides, against 79 K for guessing their median. In 11 temperatures of decomposition, many only bounds and none on Cu or Ni, it was off by 264 K (51%; +264 K), or 135 K (26%; +84 K) with graphite, against 66 K. Those figures count as 650 °C the 2 that didn't grow below that, and the 7 that didn't decompose (1 with graphite).", "Against the tabulated enthalpies of 26 whole reactions of 12 precursors (halides, carbonyls and RuO₄), for each molecule of precursor, the mean absolute error was 1.57 eV (47% of the mean size) in rev-vdW-DF2, 1.59 (47%) in r²SCAN+rVV10, 1.94 (57%) in optB88-vdW and 1.76 (52%) in RPBE. Every one was too far uphill in every method, so the methods' spread doesn't show this error. VASP repeated three of them in all but RPBE, and was a further 0.05 to 0.36 eV uphill (2% to 13% of the error). In rev-vdW-DF2, 93 differences between them of over 0.3 eV (5.1 on average) were 15% off, and 95% had the right sign. So rev-vdW-DF2 missed our pass mark (0.5 eV and 15%). For 3 that burn two precursors' ligands, the mean absolute error was 5.53 eV (8.9% of the mean size) in rev-vdW-DF2, 4.46 (7.1%) in r²SCAN+rVV10, 5.67 (9.1%) in optB88-vdW and 4.88 (7.8%) in RPBE. So rev-vdW-DF2 missed our pass mark (the same).", "Against 15 barriers of small molecules on Ru, Rh, Ir and NiAl, derived from measurements (three are those of functionals that match molecular beams, one of them RPBE), the mean absolute error was 0.41 eV (46% of the mean size) in rev-vdW-DF2, 0.50 (55%) in r²SCAN+rVV10, 0.35 (39%) in optB88-vdW and 0.16 (18%) in RPBE. On average rev-vdW-DF2 put the 7 from the gas 0.56 eV (77%) too low, the 5 splittings on the surface 0.29 eV (31%) too low and the 3 recombinations 0.28 eV (22%) too high. In rev-vdW-DF2, 29 differences between them of over 0.2 eV (0.87 on average) were 58% off, and 86% had the right sign. So rev-vdW-DF2 missed our pass mark (0.2 eV and 25%, with differences under 50% off and 85% right in sign). RPBE met it. Trends between faces are barely tested. No measured case had a halogen, a precursor or a large ligand, or was on Mo or a silicide.", "Against 9 binding energies of H, O and small molecules on Ru, Rh and Ir, derived from measurements, the mean absolute error was 0.33 eV (29% of the mean size) in rev-vdW-DF2, 0.49 (43%) in r²SCAN+rVV10, 0.33 (29%) in optB88-vdW and 0.29 (25%) in RPBE. In rev-vdW-DF2, all of them were too strong. RPBE's error is mostly that of NH₃ and two alkanes, which it binds too weakly or not at all. In rev-vdW-DF2, 7 differences between them of over 0.2 eV (0.61 on average) were 25% off, and 100% had the right sign. So rev-vdW-DF2 missed our pass mark (0.2 eV and 25%, with differences under 50% off and 85% right in sign). Trends between faces are barely tested. No measured case had a halogen, a precursor or a large ligand, or was on Mo or a compound."], "this_network": {"fragments": 50, "steps": {"with a saddle": 56, "with no saddle on their lowest proposed path": 4}, "layers": 11}, "how_steps_are_given": "Each functional's list is the reaction energy and the barrier (electronic, in eV), and log10 of the rate constant per second at 200, 300 and 400 °C. All are for the bare face, and count from reactants that lie apart, so crowding changes them. A rate is the constant times each reactant's coverage, and a landing's is for one site at its dose's pressure. The bonds and the prefactor are rev-vdW-DF2's, and the prefactor goes with the electronic barrier at 300 °C. The lists of fastest steps rank only scissions, chosen transfers and desorption, and not additions or most other reverse steps, which may be faster.", "cycle": {"simulation": "rev-vdW-DF2's at 400 °C", "outcome": "no growth of Ti5Si3, with solid SiC favoured", "route": "A closed route for one unit of film, which doesn't run at any useful rate. It's pieced together from the commonest steps in any of that simulation's cycles, with a preference for taking up a co-reactant and for ordinary by-products. On balance this route takes up no H2.", "net": {"reaction": "5 Ti(C6H6)2(g) + 3 SiH4(g) → Ti5Si3(s) + 10 C6H6(g) + 6 H2(g)", "electronic energy, and free energy at 200, 300 and 400 °C with each gas at 1 bar, in eV": {"rev-vdW-DF2": [-6.23, -11.0, -11.97, -12.95], "r²SCAN+rVV10": [-6.07, -10.83, -11.8, -12.78], "optB88-vdW": [-6.08, -10.84, -11.81, -12.79], "RPBE": [-8.28, -13.04, -14.01, -14.99]}, "agreement": "The functionals agree on the sign at 300 °C, where they differ by up to 2.21 eV, or 18% of its mean size.", "by_other_methods": {"about": "Enthalpy at 298 K, partly from measurement. The gases and the solid's free atoms are in each method, in Gaussians, with rev-vdW-DF2's vibrations. The atoms condense by their elements' measured enthalpies of sublimation (CRC Handbook, 2000), and a compound forms from its elements in rev-vdW-DF2. It has no spin–orbit coupling, whose lowering of a heavy atom would put deposition further downhill. No rate or simulation uses it. Against the tabulated enthalpies of 12 reductions of gaseous halides and oxides by H₂, the mean absolute error was 0.46 eV (20% of the mean size) in ωB97M-V, 0.55 (23%) in ωB97M(2) and 0.35 (15%) in CCSD(T). So ωB97M-V missed our pass mark (0.5 eV and 15%). On the 26 reactions by which the slabs' methods were checked, the mean absolute error was 0.72 eV (21% of the mean size) in ωB97M-V, 0.85 (25%) in ωB97M(2) and 0.32 (9.4%) in CCSD(T). On the 3 that burn ligands, the mean absolute error was 1.68 eV (2.7% of the mean size) in ωB97M-V, 1.68 (2.7%) in ωB97M(2) and 0.32 (2.1%) in CCSD(T) (on the 1 that gave a value). No scored case had Rh or Ir.", "enthalpy_at_25_°C_eV": {"CCSD(T)": -6.03, "ωB97M-V": -10.8, "ωB97M(2)": -6.86}}}, "doses": [{"dose": "Ti(C6H6)2", "sum": "5 Ti(C6H6)2(g) + 3 Si* → Ti5Si3(s) + 10 C6H6(g)", "steps": [{"step": "Ti(C6H6)2(g) → Ti(C6H6)2*", "times": "5", "rev-vdW-DF2": [-2.57, 0.0, 3.8, 3.7, 3.7], "r²SCAN+rVV10": [-2.69, 0.0, 3.8, 3.7, 3.7], "optB88-vdW": [-2.52, 0.0, 3.8, 3.7, 3.7], "RPBE": [-0.5, 0.0, 3.1, 2.3, 1.7]}, {"step": "Ti(C6H6)2* → Ti(cyclo[CCHCHCHCHCH])(C6H6)* + H*", "times": "5", "rev-vdW-DF2": [-2.62, 0.14, 12.8, 12.8, 12.8], "r²SCAN+rVV10": [-2.72, 0.12, 13.0, 13.0, 13.0], "optB88-vdW": [-2.42, 0.21, 12.0, 12.2, 12.3], "RPBE": [-1.85, 0.33, 10.7, 11.1, 11.4], "bonds_at_the_saddle": "C–H 1.43 Å", "log10_prefactor": 14.0}, {"step": "Ti(cyclo[CCHCHCHCHCH])(C6H6)* → Ti(C6H6)* + cyclo[CCHCHCHCHCH]*", "times": "5", "rev-vdW-DF2": [0.23, 1.46, -3.6, -0.7, 1.4], "r²SCAN+rVV10": [0.27, 1.55, -4.5, -1.5, 0.7], "optB88-vdW": [0.25, 1.33, -2.3, 0.4, 2.3], "RPBE": [0.06, 1.0, 1.3, 3.3, 4.8], "bonds_at_the_saddle": "Ti–C 2.53 Å", "log10_prefactor": 12.1}, {"step": "Ti(C6H6)* → Ti* + C6H6*", "times": "10", "rev-vdW-DF2": [0.37, 0.92, 3.0, 4.7, 5.9], "r²SCAN+rVV10": [0.45, 1.08, 1.2, 3.3, 4.7], "optB88-vdW": [0.41, 0.94, 2.7, 4.5, 5.8], "RPBE": [0.44, 1.05, 1.6, 3.6, 5.0], "bonds_at_the_saddle": "Ti–C 3.10 Å", "log10_prefactor": 12.8}, {"step": "C6H6* → C6H6(g)", "times": "10", "rev-vdW-DF2": [1.93, 1.93, -3.7, -0.1, 2.3], "r²SCAN+rVV10": [2.06, 2.06, -5.0, -1.2, 1.4], "optB88-vdW": [1.8, 1.8, -2.3, 1.0, 3.3], "RPBE": [0.38, 0.38, 12.9, 13.1, 13.1], "log10_prefactor": 16.9}, {"step": "Ti* + cyclo[CCHCHCHCHCH]* → Ti(cyclo[CCHCHCHCHCH])*", "times": "5", "note": "Its lowest proposed path only rose, with no saddle, so the barrier is a lower bound for that path.", "rev-vdW-DF2": [-0.35, 0.69, 6.4, 7.7, 8.6], "r²SCAN+rVV10": [-0.39, 0.68, 6.5, 7.7, 8.6], "optB88-vdW": [-0.33, 0.6, 7.4, 8.5, 9.2], "RPBE": [-0.23, 0.47, 8.8, 9.6, 10.2], "log10_prefactor": 13.7}, {"step": "Ti(cyclo[CCHCHCHCHCH])* + H* → Ti(C6H6)*", "times": "5", "rev-vdW-DF2": [0.8, 1.56, -3.3, -0.2, 1.9], "r²SCAN+rVV10": [0.77, 1.58, -3.5, -0.4, 1.7], "optB88-vdW": [0.66, 1.45, -2.0, 0.8, 2.7], "RPBE": [0.41, 0.97, 3.1, 5.0, 6.4], "bonds_at_the_saddle": "C–H 1.55 Å", "log10_prefactor": 13.5}, {"step": "Ti* → Ti(s)", "times": "5", "reaction_energy_eV": {"rev-vdW-DF2": 0.0, "r²SCAN+rVV10": -0.03, "optB88-vdW": -0.03, "RPBE": 0.03}}, {"step": "5/3 Ti(s) + Si* → 1/3 Ti5Si3(s)", "times": "3", "reaction_energy_eV": {"rev-vdW-DF2": -1.81, "r²SCAN+rVV10": -2.02, "optB88-vdW": -1.73, "RPBE": -1.91}}]}, {"dose": "SiH4", "sum": "3 SiH4(g) → 3 Si* + 12 H*", "steps": [{"step": "SiH4(g) → SiH4*", "times": "3", "rev-vdW-DF2": [-2.4, 0.0, 5.2, 5.1, 5.1], "r²SCAN+rVV10": [-2.57, 0.0, 5.2, 5.1, 5.1], "optB88-vdW": [-2.27, 0.0, 5.2, 5.1, 5.1], "RPBE": [-1.66, 0.0, 5.2, 5.1, 5.1]}, {"step": "SiH4* → SiH3* + H*, with no saddle by assumption", "times": "3", "note": "Many starts of SiH4* fell apart as they relaxed on the learned potential PET-MAD, so the simulation lets it split and rejoin with no saddle, beside any path that has one. DFT didn't test that.", "reaction_energy_eV": {"rev-vdW-DF2": -1.04, "r²SCAN+rVV10": -1.08, "optB88-vdW": -1.04, "RPBE": -0.99}}, {"step": "SiH3* → SiH2* + H*", "times": "3", "rev-vdW-DF2": [-0.64, 0.56, 7.4, 8.4, 9.1], "r²SCAN+rVV10": [-0.66, 0.68, 6.1, 7.3, 8.2], "optB88-vdW": [-0.6, 0.59, 7.2, 8.2, 8.9], "RPBE": [-0.5, 0.75, 5.5, 6.8, 7.7], "bonds_at_the_saddle": "Si–H 2.02 Å", "log10_prefactor": 13.4}, {"step": "SiH2* → SiH* + H*", "times": "3", "rev-vdW-DF2": [-0.86, 0.38, 9.8, 10.5, 10.9], "r²SCAN+rVV10": [-0.9, 0.35, 10.1, 10.7, 11.1], "optB88-vdW": [-0.84, 0.41, 9.5, 10.2, 10.7], "RPBE": [-0.8, 0.33, 10.3, 10.9, 11.3], "bonds_at_the_saddle": "Si–H 2.12 Å", "log10_prefactor": 13.8}, {"step": "SiH* → Si* + H*", "times": "3", "rev-vdW-DF2": [-0.9, 0.25, 10.6, 11.0, 11.3], "r²SCAN+rVV10": [-0.99, 0.23, 10.7, 11.1, 11.4], "optB88-vdW": [-0.88, 0.27, 10.3, 10.7, 11.1], "RPBE": [-0.83, 0.26, 10.5, 10.9, 11.2], "bonds_at_the_saddle": "Si–H 2.11 Å", "log10_prefactor": 13.2}]}, {"dose": "H2", "sum": "12 H* → 6 H2(g)", "steps": [{"step": "2 H* → H2*", "times": "6", "rev-vdW-DF2": [2.3, 2.41, -12.1, -7.6, -4.4], "r²SCAN+rVV10": [2.49, 2.59, -14.1, -9.2, -5.8], "optB88-vdW": [2.28, 2.4, -12.1, -7.5, -4.4], "RPBE": [2.16, 2.29, -10.9, -6.5, -3.5], "bonds_at_the_saddle": "H–H 0.84 Å", "log10_prefactor": 13.6}, {"step": "H2* → H2(g)", "times": "6", "rev-vdW-DF2": [0.38, 0.38, 10.9, 11.4, 11.8], "r²SCAN+rVV10": [0.42, 0.42, 10.5, 11.1, 11.5], "optB88-vdW": [0.36, 0.36, 11.2, 11.7, 12.0], "RPBE": [0.17, 0.17, 13.0, 13.1, 13.1], "log10_prefactor": 14.8}]}]}, "competing_reactions": {"fastest_steps_of_each_reactant_and_ligand": {"Ti(C6H6)2*": [{"step": "Ti(C6H6)2* → Ti(cyclo[CCHCHCHCHCH])(C6H6)* + H*", "values": "as above"}, {"step": "Ti(C6H6)2* → Ti(C6H6)* + C6H6*", "rev-vdW-DF2": [-1.55, 0.71, 6.0, 7.3, 8.1], "r²SCAN+rVV10": [-1.62, 0.72, 5.9, 7.2, 8.1], "optB88-vdW": [-1.43, 0.72, 5.9, 7.2, 8.1], "RPBE": [-1.17, 0.77, 5.4, 6.7, 7.7], "bonds_at_the_saddle": "Ti–C 2.39 Å", "log10_prefactor": 13.5}, {"step": "Ti(C6H6)2* → Ti(C6H6)2(g)", "rev-vdW-DF2": [2.57, 2.57, -8.5, -3.7, -0.4], "r²SCAN+rVV10": [2.69, 2.69, -9.8, -4.8, -1.3], "optB88-vdW": [2.52, 2.52, -7.9, -3.3, 0.0], "RPBE": [0.5, 0.5, 13.0, 13.1, 13.1], "log10_prefactor": 18.9}], "SiH4*": [{"step": "SiH4* → SiH3* + H*, with no saddle by assumption", "values": "as above"}, {"step": "SiH4* → SiH3* + H*", "rev-vdW-DF2": [-1.04, 0.42, 9.0, 9.7, 10.3], "r²SCAN+rVV10": [-1.08, 0.48, 8.3, 9.2, 9.8], "optB88-vdW": [-1.04, 0.43, 8.9, 9.6, 10.2], "RPBE": [-0.99, 0.48, 8.4, 9.2, 9.8], "bonds_at_the_saddle": "Si–H 2.81 Å", "log10_prefactor": 13.4}, {"step": "SiH4* → SiH4(g)", "rev-vdW-DF2": [2.4, 2.4, -8.9, -4.5, -1.4], "r²SCAN+rVV10": [2.57, 2.57, -10.7, -6.0, -2.7], "optB88-vdW": [2.27, 2.27, -7.5, -3.3, -0.4], "RPBE": [1.66, 1.66, -0.9, 2.1, 4.2], "log10_prefactor": 16.6}], "H2*": [{"step": "H2* → 2 H*", "rev-vdW-DF2": [-2.3, 0.1, 11.6, 11.7, 11.8], "r²SCAN+rVV10": [-2.49, 0.1, 11.6, 11.8, 11.9], "optB88-vdW": [-2.28, 0.12, 11.4, 11.6, 11.7], "RPBE": [-2.16, 0.12, 11.4, 11.6, 11.7], "bonds_at_the_saddle": "H–H 0.84 Å", "log10_prefactor": 12.7}, {"step": "H2* → H2(g)", "values": "as above"}], "C6H6*": [{"step": "C6H6* → cyclo[CCHCHCHCHCH]* + H*", "rev-vdW-DF2": [-0.83, 0.98, 4.3, 5.8, 6.9], "r²SCAN+rVV10": [-0.83, 1.08, 3.2, 4.9, 6.1], "optB88-vdW": [-0.74, 1.1, 3.0, 4.7, 6.0], "RPBE": [-0.62, 1.13, 2.6, 4.4, 5.7], "bonds_at_the_saddle": "C–H 1.58 Å", "log10_prefactor": 14.4}, {"step": "C6H6* → C6H6(g)", "values": "as above"}]}, "the_precursor_alone": {"about": "One dose and purge of the precursor on the clean face at 400 °C, in rev-vdW-DF2's simulation.", "gases_given_off_less_taken_up_per_nm2": {"C6H6(g)": 13, "Ti(C6H6)2(g)": -7.5, "H2(g)": 2.2}, "left_on_each_nm2": {"Ti*": 4.2, "cyclo[CCCCHCHCH]*": 2.1, "H*": 2.1}, "one_of_its_routes": "Ti(C6H6)2(g) → Ti* + 2 C6H6(g)", "steps": [{"step": "Ti(C6H6)2(g) → Ti(C6H6)2*", "values": "as above"}, {"step": "Ti(C6H6)2* → Ti(cyclo[CCHCHCHCHCH])(C6H6)* + H*", "values": "as above"}, {"step": "Ti(cyclo[CCHCHCHCHCH])(C6H6)* → Ti(C6H6)* + cyclo[CCHCHCHCHCH]*", "values": "as above"}, {"step": "Ti(C6H6)* → Ti* + C6H6*", "times": "2", "values": "as above"}, {"step": "C6H6* → C6H6(g)", "times": "2", "values": "as above"}, {"step": "Ti* + cyclo[CCHCHCHCHCH]* → Ti(cyclo[CCHCHCHCHCH])*", "values": "as above"}, {"step": "Ti(cyclo[CCHCHCHCHCH])* + H* → Ti(C6H6)*", "values": "as above"}]}, "by_thermodynamics": {"about": "Each reactant's most favourable overall reaction by itself or with the film, whatever its rate, among the calculated solids and this network's gases, by rev-vdW-DF2's free energy at 300 °C.", "Ti(C6H6)2": {"reaction": "68/5 Ti5Si3(s) + Ti(C6H6)2(g) → 51/5 Ti5Si4(s) + 6 TiH2(s) + 12 TiC(s)", "electronic energy, and free energy at 200, 300 and 400 °C with each gas at 1 bar, in eV": {"rev-vdW-DF2": [-21.65, -20.61, -20.17, -19.71], "r²SCAN+rVV10": [-22.69, -21.65, -21.21, -20.75], "optB88-vdW": [-22.56, -21.52, -21.08, -20.62], "RPBE": [-13.92, -12.88, -12.44, -11.98]}, "agreement": "The functionals agree on the sign at 300 °C, where they differ by up to 8.77 eV, or 47% of its mean size."}, "SiH4": {"reaction": "13/5 Ti5Si3(s) + SiH4(g) → 11/5 Ti5Si4(s) + 2 TiH2(s)", "electronic energy, and free energy at 200, 300 and 400 °C with each gas at 1 bar, in eV": {"rev-vdW-DF2": [-3.05, -1.99, -1.78, -1.58], "r²SCAN+rVV10": [-3.14, -2.07, -1.87, -1.66], "optB88-vdW": [-3.02, -1.95, -1.75, -1.54], "RPBE": [-1.92, -0.85, -0.65, -0.44]}, "agreement": "The functionals agree on the sign at 300 °C, where they differ by up to 1.22 eV, or 81% of its mean size."}, "H2": "none"}, "decomposition_in_the_gas": {"method": "Single points in Gaussian bases in our DFT code, on PBE0-D3(BJ) structures, for the single steps that a search with the learned potential OrbMol-v2 found likeliest. Saddles have transition-state theory's rates, and bonds that break without one a ceiling, from rejoining at every collision. The rates are for 10 Pa of the vapour in 100 Pa of N2, and are forward ones alone, so less is lost where the products rejoin. Surfaces, chains and routes of several steps aren't counted, and can be far faster. Against 5 measured rates of silanes' and aluminium alkyls' eliminations at high pressure, the rates were off by a mean factor of 18.1 in ωB97M-V, 19.8 in PBE0-D3(BJ) and 86.0 in r²SCAN-D4. As free-energy barriers, in ωB97M-V, 8 differences between them of over 0.2 eV (0.68 on average) were 29% off, and 100% had the right sign. So ωB97M-V missed our pass mark (tenfold, with differences under 50% off and 85% right in sign). No transition metal's rate was checked, nor the slowing at low pressure. These rates aren't in the simulation.", "Ti(C6H6)2": {"fastest_at_400_°C": "Ti(C6H6)2 → Ti(C6H6) + C6H6", "doubts": ["Some of these results are doubtful; see the notes after them."], "log10 of a ceiling on the calculated channels' forward rate per second at 200, 300 and 400 °C": {"ωB97M-V": [-10.7, -5.3, -1.5], "PBE0-D3(BJ)": [-13.1, -7.3, -3.2], "r²SCAN-D4": [-14.2, -8.2, -4.0], "ωB97M(2)": [-18.5, -11.7, -7.0], "CCSD(T)": [-18.9, -12.1, -7.3]}, "notes_on_the_results": {"doubts": ["The fastest channel, Ti(C6H6)2 → Ti(C6H6) + C6H6, needs a change of spin, so its real rate may be lower by many powers of ten.", "ωB97M-V's energy of Ti(C6H6)2 → Ti(C6H6) + C6H6 is 75 kJ/mol below CCSD(T)'s 360 (both electronic), so the main value is unsure.", "The energy of Ti(C6H6)2 → Ti(C6H6) + C6H6 by ωB97M(2) lies 39 kJ/mol outside the other functionals' 286 to 318 (all electronic). Either side may be wrong."]}}, "SiH4": {"fastest_at_400_°C": "SiH4 → SiH2 + H2", "doubts": ["This molecule is one of the check's. At 837 °C and high pressure, ωB97M-V's rate for single molecules is 7.4 times too slow."], "log10 of the calculated channels' forward rate per second at 200, 300 and 400 °C": {"ωB97M-V": [-13.9, -9.4, -6.3], "PBE0-D3(BJ)": [-14.8, -10.2, -6.9], "r²SCAN-D4": [-15.2, -10.5, -7.2], "ωB97M(2)": [-14.9, -10.2, -7.0], "CCSD(T)": [-14.4, -9.8, -6.7]}}, "H2": {"fastest_at_400_°C": "H2 → 2 H", "log10 of a ceiling on the calculated channels' forward rate per second at 200, 300 and 400 °C": {"ωB97M-V": [-39.8, -31.6, -25.8], "PBE0-D3(BJ)": [-38.0, -30.1, -24.5], "r²SCAN-D4": [-39.4, -31.3, -25.6], "ωB97M(2)": [-39.8, -31.6, -25.8], "CCSD(T)": [-40.2, -31.9, -26.1]}}}}, "simulated_growth": {"about": "Simulated every 25 °C. Growth is the metal's atoms a nm² in the last cycle, and counts from 0.15. It's unlimited, as in chemical vapour deposition, if it's over 30 or if a dose of the precursor by itself still deposits over a quarter as much after 200 to 1,900 s of it, on the shared steps, which lack any traps or routes that this cycle's add. That deposit may then still be changing, by tenfold or more. What one reactant deposits otherwise is named at about that share, and etching is a net loss of the metal. Such rates assume an endless supply of gas. Self-limited growth needn't be saturated, since the cycle may clear the residues that stop a reactant by itself. A window is where growth is self-limited, the metal's share of the deposit is within 9 at.% of the film's, the precursor doesn't go on depositing with its residues, and no foreign solid is named. One is named only if it's favoured at the end of every dose (in unlimited growth, of the precursor's), among the elements and the incomplete set of compounds, nearly all binary, that were calculated. The face also has to hold over one atom a nm² of each of its foreign elements, even if only in whole ligands, so a solid may be favoured within a window too. Of several, the one that gains most for each of its atoms is named, though another may be more stable. Wherever growth passed those tests as self-limited, up to five cycles were also run with the precursor's dose 100 times as long, and likewise with that of any co-reactant with Al or Zn. The precursor's part of a deposit is its metal, and that co-reactant's is all the rest. Unless that part was then under 4.5 atoms a nm², or under 7.5 times the usual growth, whole runs followed with the dose 10 and 100 times as long, and one that swings gives its mean. A rise from one length to the next is steep if each usual dose's length adds over 0.15 atoms a nm², and over a quarter of the usual growth. Growth doesn't count as self-limited where that part passes 45 atoms a nm² (80 for the precursor on a metal, with a co-reactant of Si or B, or with one of Al or Zn where the precursor alone deposits under 0.15) with or after a steep rise, even if it then levels off. Where the hundredfold dose gave under 45, but over 13.5 and over 22.5 times the usual growth, a dose 1,000 times as long was run too, which counts only if its own rise is steep. All those runs start from the clean face, which a longer dose can poison sooner, so a rise can be missed. The amounts are given up to 400 °C, and not for the further runs. All four functionals put every checked deposition from a halide, a carbonyl or RuO4 too far uphill, by about half of its enthalpy's mean size, so a lack of growth, or etching, may be false even where they agree.", "doubt": "Any metal from the precursor by itself grows at this compound face's rates, though it would soon cover the face, so such growth may be false. The precursor's carbon has no sink in the model's main runs, so any that stays shuts the face, and limits the growth by assumption. A lack of deposition by the precursor alone, or a window's upper end, is therefore no sign that it's stable. In the other limit, if its carbon can also become graphite with no barrier, which may be too easy, the precursor alone still stops up to 650 °C in rev-vdW-DF2. Other residues, or fragments that don't reach bare C, can still shut the face, so that is no sign of stability either. Growth counts as self-limited at 200 °C in RPBE, though it's unlimited at a lower temperature. Only thresholds tell the two apart, so it may still rise in step with the dose.", "rev-vdW-DF2": {"outcomes": {"50 to 75 °C": "no growth of Ti5Si3", "100 to 150 °C": "no growth of Ti5Si3, with solid TiH2 favoured", "175 to 250 °C": "no growth of Ti5Si3", "275 to 650 °C": "no growth of Ti5Si3, with solid SiC favoured"}, "°C": [100, 150, 200, 250, 300, 350, 400], "Ti in a cycle": [0, 0.014, 0.024, 0, 0, 0, 0], "Si in a cycle": [0, 0.01, 0.048, 0, 0, 0, 0], "Ti from the precursor alone, with no sink for its carbon": [0, 0, 0, 0.025, 0, 0, 0], "Ti from the precursor alone, if its residues can form solids, and its carbon graphite, with no barrier": [0, 0, 0, 0.025, 0, 0, 0], "still_changing_in_the_last_cycle": "200 to 225 °C", "C left in broken ligands by its first dose": [8.9, 8.9, 8.9, 9.3, 12, 13, 13], "at_400_°C_where_the_cycles_give_no_growth": {"left_on_each_nm2": {"Si*": 17, "H*": 2.1, "C*": 1.6, "cyclo[CCCCHCHCH]*": 1.4}}}, "r²SCAN+rVV10": {"outcomes": {"50 to 150 °C": "no growth of Ti5Si3", "175 to 200 °C": "no growth of Ti5Si3, with solid TiH2 favoured", "225 to 275 °C": "no growth of Ti5Si3", "300 to 650 °C": "no growth of Ti5Si3, with solid SiC favoured"}, "°C": [100, 150, 200, 250, 300, 350, 400], "Ti in a cycle": [0, 0.0096, 0, 0, 0], "Si in a cycle": [0, 0, 0.023, 0, 0, 0], "Ti from the precursor alone, with no sink for its carbon": [0, 0, 0, 0, 0, 0], "Ti from the precursor alone, if its residues can form solids, and its carbon graphite, with no barrier": [0, 0, 0, 0, 0, 0], "still_changing_in_the_last_cycle": "200 and 250 to 275 °C", "earlier_cycles_that_did_grow_where_the_last_doesn't,_if_ten_or_more": {"225 °C": 43, "250 °C": 16, "275 °C": 11}, "C left in broken ligands by its first dose": [8.9, 8.9, 8.9, 8.9, 9.8, 12, 12], "at_400_°C_where_the_cycles_give_no_growth": {"left_on_each_nm2": {"Si*": 17, "H*": 2.2, "cyclo[CCCCHCHCH]*": 2.1}}}, "optB88-vdW": {"outcomes": {"50 to 75 °C": "no growth of Ti5Si3", "100 to 175 °C": "no growth of Ti5Si3, with solid TiH2 favoured", "200 to 275 °C": "no growth of Ti5Si3", "300 to 650 °C": "no growth of Ti5Si3, with solid SiC favoured"}, "°C": [100, 150, 200, 250, 300, 350, 400], "Ti in a cycle": [0, 0.062, 0.0097, 0, 0, 0, 0], "Si in a cycle": [0, 0.013, 0.089, 0, 0, 0, 0], "Ti from the precursor alone, with no sink for its carbon": [0, 0, 0, 0.025, 0, 0, 0], "Ti from the precursor alone, if its residues can form solids, and its carbon graphite, with no barrier": [0, 0, 0, 0.025, 0, 0, 0], "still_changing_in_the_last_cycle": "125 to 200 °C", "earlier_cycles_that_did_grow_where_the_last_doesn't,_if_ten_or_more": {"175 °C": 47, "200 °C": 10}, "C left in broken ligands by its first dose": [8.9, 8.9, 9.1, 11, 12, 12, 13], "at_400_°C_where_the_cycles_give_no_growth": {"left_on_each_nm2": {"Si*": 17, "H*": 2.1, "cyclo[CCCCHCHCH]*": 1.7, "C*": 0.94}}}, "RPBE": {"outcomes": {"50 °C": "no growth of Ti5Si3", "75 °C": "no growth of Ti5Si3, with solid TiH2 favoured", "100 °C": "self-limited growth, off the film's composition, with solid TiH2 favoured", "125 to 150 °C": "unlimited growth, off the film's composition, with solid TiH2 favoured", "175 °C": "unlimited growth, with solid TiH2 favoured", "225 to 375 °C": "no growth of Ti5Si3", "400 to 650 °C": "no growth of Ti5Si3, with solid SiC favoured"}, "°C": [100, 150, 200, 250, 300, 350, 400], "Ti in a cycle": [0.29, 0.52, 3.2, 0, 0, 0, 0], "Si in a cycle": [0, 0.11, 1.4, 0, 0, 0, 0], "Ti from the precursor alone, with no sink for its carbon": [0.052, 0.55, 0.098, 0.027, 0, 0, 0], "Ti from the precursor alone, if its residues can form solids, and its carbon graphite, with no barrier": [0.052, 0.55, 0.098, 0.027, 0, 0, 0.01], "atoms a nm² in a cycle with longer doses of Ti(C6H6)2": {"200 °C, where a longer dose's amounts are still changing": {"times as long": [1, 10, 100], "Ti": [3.2, 31, 23], "Si": [1.4, 1.5, 1.7]}}, "still_changing_in_the_last_cycle": "75 °C", "C left in broken ligands by its first dose": [9.3, 6.5, 6.5, 6.9, 7.6, 8.8, 8.8], "at_75_°C_where_the_cycles_give_no_growth": {"left_on_each_nm2": {"SiH4*": 5.3, "H*": 3.8, "Ti*": 0.94, "Ti(cyclo[CCHCHCHCHCH])(C6H6)*": 0.94}, "most_limiting_step": "Ti(cyclo[CCHCHCHCHCH])(C6H6)* → Ti(C6H6)* + cyclo[CCHCHCHCHCH]*, in the dose and purge of SiH4. Its barrier on the bare face is 1.00 eV. Made ten times faster both ways, it raises the growth a few cycles later from 0.0014 to 0.015, the most of 12 tried that pile up no residue. Over the last 20 of 200 more cycles the mean growth is 0.099 with that haste, and 0.036 without."}}, "rev-vdW-DF2, if every adsorbate crowds every other": {"50 to 125 °C": "no growth of Ti5Si3, with solid TiH2 favoured", "150 to 200 °C": "no growth of Ti5Si3", "225 °C": "unlimited growth, off the film's composition", "250 to 275 °C": "no growth of Ti5Si3", "300 °C": "growth; the deposit rises steeply with a longer dose of Ti(C6H6)2, to several layers", "325 to 350 °C": "no growth of Ti5Si3", "375 to 425 °C": "no growth of Ti5Si3, with solid SiC favoured", "450 to 500 °C": "no growth of Ti5Si3", "525 to 550 °C": "no growth of Ti5Si3; the precursor by itself deposits more if its residues can form Ti8C5", "575 to 625 °C": "no growth of Ti5Si3, with solid SiC favoured; the precursor by itself deposits more if its residues can form Ti8C5", "650 °C": "no growth of Ti5Si3, with solid SiC favoured"}}, "one_simulated_cycle": {"about": "Cycle 100 of rev-vdW-DF2's simulation at 400 °C, on each nm². Only the largest amounts are given.", "doses": [{"dose": "Ti(C6H6)2", "gases_given_off_less_taken_up": {"H2(g)": 0.0077}, "left_after_its_purge": {"Si*": 17, "H*": 2.1, "C*": 1.6, "cyclo[CCCCHCHCH]*": 1.5, "CHCC*": 0.25, "CHCHCC*": 0.071}, "change_in_solids": {}}, {"dose": "SiH4", "gases_given_off_less_taken_up": {"H2(g)": 0.0062}, "left_after_its_purge": {"Si*": 17, "H*": 2.1, "C*": 1.6, "cyclo[CCCCHCHCH]*": 1.4, "CHCC*": 0.25, "CHCHCC*": 0.074}, "change_in_solids": {}}, {"dose": "H2", "gases_given_off_less_taken_up": {"H2(g)": -0.014}, "left_after_its_purge": {"Si*": 17, "H*": 2.1, "C*": 1.6, "cyclo[CCCCHCHCH]*": 1.4, "CHCC*": 0.25, "CHCHCC*": 0.07}, "change_in_solids": {}}]}, "simulated_window_up_to_400_°C": {"rev-vdW-DF2": "none", "r²SCAN+rVV10": "none", "optB88-vdW": "none", "RPBE": "none", "agreement": "No functional has one.", "rev-vdW-DF2, if every adsorbate crowds every other": "none", "self-limited growth, without the window's other conditions": {"rev-vdW-DF2": "none", "r²SCAN+rVV10": "none", "optB88-vdW": "none", "RPBE": "100 and 200 °C"}}}